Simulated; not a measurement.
{"property": "capture of carriers at a defect's level", "host": "β-Ga₂O₃", "formula": "Ga2O3", "space_group": "C2/m", "defect": "C on a site of O next to a vacancy of O", "symbol": "C_O–v_O", "level": "(+1/0)", "lies_on": "site 1 of O's 3 kinds (3 Ga at a mean 1.91 Å in the crystal) and site 2 of O's 3 kinds (4 Ga at a mean 2.01 Å in the crystal)", "method": "Every value is calculated by DFT, and not measured, in our plane-wave PAW DFT code. Each is under its method's name: the screened hybrid HSE06; DD-r²SCAN, which is r²SCAN with a share of 1/ε∞ = 0.265 of unscreened exact exchange; the middle-range hybrid HISS; or plain r²SCAN, whose gap is too narrow. The cell has 170 sites, on r²SCAN's lattice, with one mean-value k-point and smooth cutoffs centred on 510 eV (HSE06 and HISS) and 540 eV (DD-r²SCAN and r²SCAN). Each charge's start came from a search of many sites, shapes and spins in r²SCAN and HSE06, on an earlier build. HSE06 relaxed those starts. To find two states that a downhill path joins, one charge's structure is then given the other charge and relaxed. Each method relaxed both states at those spins, and followed each along the line through the minima, with closed shells kept unpolarised. Lower electronic states were searched for at both minima's structures, and not at the other points. The points take a looser SCF tolerance than the default, which moved a test's energy by under 0.2 meV. Where the carrier leaves its orbital on the defect, the difference of the two curves is extended as a straight line. Levels have Kumagai and Oba's correction (Phys. Rev. B 89, 195205), and count from that method's own band edges. The ions beyond the cell are added, as a second vibration that a point charge displaces, to the relaxation energies, Huang–Rhys factors, light, barriers and cross-sections. Cross-sections follow Alkauskas, Yan and Van de Walle (Phys. Rev. B 90, 075202), on each method's anharmonic curves. All take HSE06's electron–phonon coupling with the bands within 26 meV of the edge, uncorrected for the cell's charge, and a point charge's Sommerfeld factor at HSE06's harmonic mean mass. That analysis is by our own code. There is no spin–orbit coupling, dispersion term, vibrational entropy or narrowing of the gap by vibrations.", "lab_check": {"result": "This kind missed most of the marks that were set before it was compared with measurements. Only its levels passed. The figures are HSE06's, mostly for Si, Ge and GaN, and no gate oxide or silicon nitride was checked.", "levels": "Passed in HSE06 and DD-r²SCAN, and missed in the other two. 55 of 57 were found, and missed by 0.13 eV on average (10% of the gap), and by up to 0.67. DD-r²SCAN's missed by 0.13, HISS's by 0.18 and r²SCAN's by 0.28. Differences within a host missed by 0.14 eV, which is 90% of their mean size, though those over 0.2 eV had the right sign in 93% of pairs. The only three in oxides (Ga₂O₃ and ZnO) were all about 0.4 eV too shallow (34 to 71% of their depth). HSE06's gaps of GaN and AlN are 8% too narrow, and the other hybrids' 5 to 16% too wide. Oxides' gaps may be further off.", "relaxation_energies": "Missed. 20 were too large by 0.17 eV on average (53% of the measured mean), as an offset and not a factor, and the other hybrids' were larger still. In GaN about 0.07 eV of that comes from how the measured ones are defined. Changes within a host were good to 28%, and those over 0.1 eV had the right sign in 96% of pairs. Ten phonon energies were 37% too low, largely as they leave out the ions beyond the cell.", "light": "Missed. All 16 energies were too low, by 0.45 eV on average (17%; DD-r²SCAN's missed by 12% and HISS's by 11%) and by up to 1.3 in ZnO, though changes over 0.2 eV within a host all had the right sign. Ten widths in GaN were within 11% on average, but their order was unreliable.", "cross_sections": "Missed badly. 30 of 44 got a value. The 16 that release under three times their relaxation energy were off by a median factor of 10, and by up to 10⁵. The other 14 were off by a median factor of about 6,000, and by up to 10¹⁰ or more, nearly all too low, as were all 7 at attractive centres.", "barriers": "Missed. The cross-sections' own had a value for only 11, which missed by 0.02 eV on average, or as much as their size. Of the 16 classical barriers on the curves, 8 were under 0.1 eV, and the rest were 0.12 to 2.3 eV. So a high barrier or a small cross-section here doesn't show that the real capture is slow."}, "known_error": "A random sample, of 69 levels of 25 defects, was repeated in HSE06 in a cell about twice as large, at one k-point. In gaps over 2 eV the levels moved by 0.3% of the gap on average, the relaxation energies by 1.5% of their mean and the barriers by 5% of theirs. In narrower gaps those were 1.3%, 7% and 27%, the last mostly in a few cases. Cross-sections typically moved under twofold, but at worst by over 10⁵ (in Ge). By the later, fuller set of those repeats, about one in nine distances between the minima, and one in seven Huang–Rhys factors, moved by 10% or more. Searching 26 crossings in all coordinates changed their barriers by about 20% of their mean, and lowered 5 by over 0.1 eV. In a small cell, VASP's HSE06 repeated 172 sums of the two relaxation energies to 0.3% of their mean in the wider gaps, and to 0.5% in the narrower. In one more it ended in another electronic state, and was 55% higher. A barrier that rests on an extended curve is rough. Searching 61 defects again, with three times the random moves, found a lower state at 7 of their 183 stable charges (4%).", "definitions": "Q is the mass-weighted distance along the straight line from the higher charge's minimum (x = 0) to the lower's (x = 1). A charge's relaxation energy is its energy at the other's structure above its own minimum. Its phonon energy is from the cell's curvature along Q about that minimum, and its Huang–Rhys factor counts the phonons in its relaxation. A barrier on the curves is the least classical energy at which the two states meet, with the carrier at its band's edge. Tunnelling or a crossing off the line can make a real activation energy far lower, and a repulsive centre's field adds to it. Marcus's is (released − λ)²/4λ, for the mean relaxation energy λ, where the two are within twofold. A capture is inverted if it releases more than the final charge's relaxation energy. Light's energies are vertical ones, between the level and that band's edge. They're given where they lie in the gap and both charges keep the carrier on the defect, and don't show that it glows. A width is at half height, for a Gaussian. It takes one vibration along the line for all those in the cell, and so is narrower than they would give wherever soft and stiff ones both take part. A cross-section is for direct capture by many phonons alone, into one final structure, and is the coefficient over √(3kT/m), with the density-of-states mass. It leaves out capture through excited or hydrogen-like states, other vibrations, Auger capture and light, so a real one can be far larger. The carrier is taken to be in its band, though many oxides trap holes by themselves. A host's atom between the sites, with an empty site beside it, has sometimes just swung aside by about 1 Å, with its bonds whole. A small v is a vacancy.", "notes_with_values_in_HSE06_unless_they_name_another_method": ["In this host HSE06 traps a hole with no defect, about 0.24 eV from its band's edge. So a defect binds one only by as much as its level is deeper than that.", "Some of these results are doubtful; see the notes after them."], "band_gap_eV": {"HSE06": 4.21, "DD-r²SCAN": 5.54, "HISS": 5.39, "r²SCAN": 3.02}, "level_above_valence_band_eV": {"HSE06": 2.36, "DD-r²SCAN": 3.17, "HISS": 3.03, "r²SCAN": 1.61}, "distance_between_the_minima_u½Å": {"HSE06": 2.76, "DD-r²SCAN": 3.05, "HISS": 3.24, "r²SCAN": 2.59}, "longest_move_of_an_atom_Å": {"HSE06": 0.18, "DD-r²SCAN": 0.2, "HISS": 0.21, "r²SCAN": 0.17}, "part_of_each_relaxation_energy_from_ions_beyond_the_cell_eV": 0.3, "states": [{"charge": 1, "net_spin_μB": 1, "structure_in_HSE06": "One Ga lies between the sites, with 3 O at 1.80 to 1.81 Å. One C lies 0.32 Å from a 4-fold site of O, with 4 Ga at 1.93 to 2.27 Å. A 4-fold site of Ga is empty, 1.05 Å from the Ga and 4.02 Å from the C. A 3-fold site of O is empty, 2.88 Å from the Ga and 2.32 Å from the C. The two empty sites are 1.83 Å apart. Those two atoms are 5.00 Å apart.", "relaxation_energy_eV": {"HSE06": 1.17, "DD-r²SCAN": 1.3, "HISS": 1.37, "r²SCAN": 1.04}, "phonon_energy_meV": {"HSE06": 31, "DD-r²SCAN": 30, "HISS": 30, "r²SCAN": 30}, "Huang_Rhys_factor": {"HSE06": 32.0, "DD-r²SCAN": 37.0, "HISS": 40.0, "r²SCAN": 28.0}}, {"charge": 0, "net_spin_μB": 0, "structure_in_HSE06": "One Ga lies between the sites, with 3 O at 1.80 to 1.81 Å. One C lies on a 4-fold site of O, with 4 Ga at 1.92 to 1.96 Å. A 4-fold site of Ga is empty, 1.08 Å from the Ga and 4.13 Å from the C. A 3-fold site of O is empty, 2.90 Å from the Ga and 2.40 Å from the C. The two empty sites are 1.83 Å apart. Those two atoms are 5.15 Å apart.", "relaxation_energy_eV": {"HSE06": 1.33, "DD-r²SCAN": 1.46, "HISS": 1.54, "r²SCAN": 1.21}, "phonon_energy_meV": {"HSE06": 37, "DD-r²SCAN": 36, "HISS": 35, "r²SCAN": 37}, "Huang_Rhys_factor": {"HSE06": 32.0, "DD-r²SCAN": 36.0, "HISS": 39.0, "r²SCAN": 28.0}}], "electron_capture": {"reaction": "C_O–v_O(+1) + e⁻ → C_O–v_O(0)", "centre": "attractive", "energy_released_eV": {"HSE06": 1.85, "DD-r²SCAN": 2.37, "HISS": 2.36, "r²SCAN": 1.41}, "barrier_on_the_curves_eV": {"HSE06": 0.05, "r²SCAN": 0.01}, "Marcus's_barrier_eV": {"HSE06": 0.07, "DD-r²SCAN": 0.18, "HISS": 0.14, "r²SCAN": 0.02}, "emitted_light_eV": {"HSE06": 0.52, "DD-r²SCAN": 0.91, "HISS": 0.82, "r²SCAN": 0.2}, "its_width_at_0_K_eV": {"DD-r²SCAN": 0.57, "HISS": 0.57}, "absorbed_light_that_frees_the_carrier_eV": {"HSE06": 3.01, "DD-r²SCAN": 3.67, "HISS": 3.72, "r²SCAN": 2.46}, "doubts_on_the_cross_section": "With the coupling at C_O–v_O(+1) instead, HSE06 gives 3.2e-15 cm². An attractive centre often captures much faster through its hydrogen-like states.", "direct_multiphonon_cross_section_at_300_K_cm²": {"HSE06": 2.4e-16, "DD-r²SCAN": 1.9e-17, "HISS": 5e-17, "r²SCAN": 6.8e-16}, "its_range_among_the_hybrids_in_decades": 1.1, "in_HSE06": {"coupling_eV_per_u½Å": 0.0037, "coupling_taken_at": "C_O–v_O(0)", "Sommerfeld_factor_at_300_K": 7.7, "coefficient_at_300_K_cm³_per_s": 5.3e-09, "cross_section_cm²": {"150 K": 3.1e-16, "450 K": 2.1e-16}, "its_activation_energy_near_300_K_eV": -0.01}}, "hole_capture": {"reaction": "C_O–v_O(0) + h⁺ → C_O–v_O(+1)", "centre": "neutral", "energy_released_eV": {"HSE06": 2.36, "DD-r²SCAN": 3.17, "HISS": 3.03, "r²SCAN": 1.61}, "barrier_rests_on_an_extended_curve_in": "HSE06, DD-r²SCAN and HISS", "Marcus's_barrier_eV": {"HSE06": 0.25, "DD-r²SCAN": 0.58, "HISS": 0.43, "r²SCAN": 0.05}, "emitted_light_eV": {"HSE06": 1.19, "DD-r²SCAN": 1.87, "HISS": 1.67, "r²SCAN": 0.57}, "its_width_at_0_K_eV": {"HSE06": 0.51, "DD-r²SCAN": 0.53, "HISS": 0.53}, "absorbed_light_that_frees_the_carrier_eV": {"HSE06": 3.69, "DD-r²SCAN": 4.63, "HISS": 4.58, "r²SCAN": 2.82}, "direct_multiphonon_cross_section_at_300_K_cm²": {"HSE06": 6.3e-19, "DD-r²SCAN": 1.8e-23, "HISS": 1e-21, "r²SCAN": 4.5e-16}, "its_range_among_the_hybrids_in_decades": 4.5, "in_HSE06": {"coupling_eV_per_u½Å": 0.013, "coupling_taken_at": "C_O–v_O(+1)", "Sommerfeld_factor_at_300_K": 1.0, "coefficient_at_300_K_cm³_per_s": 3.8e-12, "cross_section_cm²": {"150 K": 2.4e-19, "450 K": 2.1e-18}, "its_activation_energy_near_300_K_eV": 0.06}}, "agreement_between_methods": {"the_level_lies": {"in the gap's upper half": "HSE06, DD-r²SCAN, HISS and r²SCAN"}, "the_lower_barrier_on_the_curves_is": {"the electron's": "HSE06, DD-r²SCAN, HISS and r²SCAN"}, "the_electron's_capture_is": {"inverted": "HSE06, DD-r²SCAN, HISS and r²SCAN"}, "the_hole's_capture_is": {"inverted": "HSE06, DD-r²SCAN, HISS and r²SCAN"}, "range_of_λ_among_the_hybrids_as_percent_of_its_mean": 15}, "atoms_in_HSE06": {"orbital_that_takes_the_carrier": "By Löwdin's projections at x = 0.5 and one k-point, which can make like atoms differ, it has 54% on C1 (mostly p), 10% on Ga5 (mostly p), 6% on O7 (mostly p) and 5% on O8 (mostly p), and 2% on the half of the atoms that is furthest from the defect.", "bonds_and_near_distances_that_change_most_Å_from_+1_to_0": ["Ga5–C1 2.268 → 1.961", "Ga5–O8 2.070 → 2.264", "Ga5–O7 2.063 → 2.254", "O5–Ga1 2.457 → 2.347", "Ga2–Ga3 3.375 → 3.293", "Ga7–O8 2.054 → 1.973", "Ga6–O7 2.008 → 1.940", "Ga1–Ga2 4.399 → 4.467", "Ga1–Ga3 4.423 → 4.471"], "shortest_distances_between_a_vacancy's_neighbours_Å": ["Ga–Ga 3.38 → 3.29 (3.04 in the perfect crystal)", "Ga–Ga 4.40 → 4.47 (3.30 in the perfect crystal)", "Ga–Ga 4.42 → 4.47 (3.30 in the perfect crystal)"], "columns": "atom | place at x = 0, in Å from the defect's middle | move to x = 1, in Å | moments at x = 0 and 1, in μB | Bader charges likewise", "nearest_atoms": ["Ga1 | 0.39 0.00 2.18 | 0.00 0.03 0.03 | 0.00 0.00 | 1.97 1.97", "C1 | 0.10 0.00 -2.81 | -0.14 0.00 -0.11 | 0.55 0.00 | -1.32 -1.59", "O1 | 1.03 -1.50 1.42 | -0.01 0.02 0.03 | 0.00 0.00 | -1.32 -1.33", "O2 | 1.03 1.50 1.44 | 0.01 0.01 -0.01 | 0.00 0.00 | -1.32 -1.33", "O3 | -1.36 0.00 2.61 | -0.01 -0.01 0.00 | 0.00 0.00 | -1.34 -1.34", "Ga2 | 0.03 -1.68 -1.87 | -0.05 0.04 -0.04 | 0.03 0.00 | 1.82 1.77", "Ga3 | -0.01 1.69 -1.89 | -0.04 -0.04 -0.05 | 0.03 0.00 | 1.82 1.78", "Ga4 | 1.31 0.00 -4.38 | 0.01 0.00 0.07 | 0.05 0.00 | 1.81 1.75", "Ga5 | -1.95 0.00 -3.79 | 0.16 -0.01 -0.04 | 0.10 0.00 | 1.97 1.85", "O4 | 0.42 -1.42 4.14 | 0.00 -0.02 0.02 | 0.00 0.00 | -1.35 -1.35", "O5 | 0.42 1.45 4.16 | -0.01 -0.04 -0.05 | 0.00 0.00 | -1.35 -1.35", "O6 | 2.64 0.01 3.20 | 0.00 0.00 0.01 | 0.00 0.00 | -1.36 -1.36", "O7 | -2.09 -1.54 -2.42 | -0.03 -0.16 0.05 | 0.05 0.00 | -1.34 -1.36", "O8 | -2.08 1.56 -2.43 | -0.03 0.16 0.04 | 0.04 0.00 | -1.34 -1.36", "Ga6 | -1.89 -3.02 -3.76 | -0.02 -0.02 0.01 | 0.00 0.00 | 2.05 2.06", "Ga7 | -1.89 3.05 -3.83 | -0.01 0.01 0.01 | 0.00 0.00 | 2.05 2.05"]}, "curves_in_HSE06": {"columns": "x | Q in u½Å | the cell's energy in eV above its own minimum, of C_O–v_O(+1) | of C_O–v_O(0). Brackets mark a point that the curve leaves out, as one charge's electrons are changing their state there or before it, and a dash one that wasn't obtained.", "points": ["-1.68 | -4.62 | 2.618 | –", "-1.25 | -3.45 | 1.413 | (4.157)", "-0.83 | -2.29 | 0.608 | 3.000", "-0.40 | -1.12 | 0.142 | 1.903", "0.00 | 0.00 | 0.000 | 1.030", "0.25 | 0.69 | 0.053 | 0.605", "0.50 | 1.38 | 0.214 | 0.281", "0.75 | 2.07 | 0.484 | 0.074", "1.00 | 2.76 | 0.869 | 0.000", "1.35 | 3.72 | 1.616 | 0.164", "1.66 | 4.57 | (2.458) | 0.631", "1.95 | 5.38 | – | 1.437", "2.23 | 6.15 | – | 2.646"]}, "host_crystal": {"primitive_cell_Å": ["0.0000 3.0398 0.0000", "-1.3888 0.0000 5.6410", "6.1283 -1.5199 0.0022"], "supercell_matrix": [[-2, -2, -1], [-4, 1, 0], [1, -1, -2]], "nearest_image_Å": 12.6, "means_over_directions_in_r²SCAN": {"optical_permittivity": 3.78, "static_permittivity": 11.0, "mean_longitudinal_optical_phonon_meV": 80}, "masses_of_one_band_and_valley_in_HSE06": {"electron": {"density_of_states": 0.27, "harmonic_mean": 0.27}, "hole": {"density_of_states": 3.7, "harmonic_mean": 3.6}}}, "notes_on_the_results": {"notes_with_values_in_HSE06_unless_they_name_another_method": ["This C_O–v_O(+1) lies 0.26 eV above the lowest that was found at that charge, and so is metastable. The level between the two charges' lowest states is at 2.62 eV from the valence band's edge.", "C_O–v_O(+1) is never the lowest charge (a negative U), by at least 0.18 eV: +2 and 0 are equal at 2.80 eV from the valence band's edge, though their lowest states and its own aren't all on one kind of site."]}, "run_times": ["HSE06 relaxation and search for lower electronic states in our DFT code, 4 runs (169 atoms): 22 to 27 s each on one H100.", "HSE06 in our DFT code: both charges' relaxations, the points of both curves, and the searches for lower electronic states (169 atoms): 188 s on one H100.", "HSE06 relaxation of the perfect supercell, and band edges in the primitive cell, in our DFT code (170 atoms): 19 s on one H200.", "HSE06 electron–phonon couplings with the band edges in our DFT code (169 atoms): 173 s on one H100.", "DD-r²SCAN in our DFT code: both charges' relaxations, the points of both curves, and the searches for lower electronic states (169 atoms): 263 s on one H100.", "DD-r²SCAN relaxation of the perfect supercell, and band edges in the primitive cell, in our DFT code (170 atoms): 17 s on one H200.", "HISS in our DFT code: both charges' relaxations, the points of both curves, and the searches for lower electronic states (169 atoms): 249 s on one H100.", "HISS relaxation of the perfect supercell, and band edges in the primitive cell, in our DFT code (170 atoms): 51 s on one H200.", "r²SCAN in our DFT code: both charges' relaxations, the points of both curves, and the searches for lower electronic states (169 atoms): 968 s on 32 vCPUs (AMD EPYC 9755).", "r²SCAN relaxation of the perfect supercell, and band edges in the primitive cell, in our DFT code (170 atoms): 20 s on 32 vCPUs (AMD EPYC)."]}